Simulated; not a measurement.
{"material": "amorphous Hf₀.₇Ti₀.₃O₂ on Ge", "family": "amorphous insulators on silicon, germanium and other cubic channels", "design": {"channel": "Ge", "host": "Hf", "guest": "Ti", "share": 0.3, "nitrogen": 0}, "what": "one cell of amorphous Hf₀.₇Ti₀.₃O₂", "formula": "Hf23Ti10O66", "method": "Quenched from the melt with the learned potential PET-MAD, which also gave the vibrations, and relaxed with its cell in r²SCAN (our DFT code). The gap with vibrations is from one snapshot, so its difference from the gap at rest is noisy. A gap is at Γ. It passes over one filled level for every 20 anions, and up to as many empty ones that are spread over fewer than ten atoms. The optical permittivity is from r²SCAN in VASP.", "check_against_measurements": {"summary": "This method failed its check, against internal photoemission from one group on 12 channels and photoemission from seven groups on silicon. Between channels, a change in the insulator's conduction edge over the channel's valence edge was 0.68 eV off (root mean square), where 0.5 was allowed and predicting no change gives 0.70. A change of insulator was 0.69 eV off for electrons, against 0.64, and 0.87 for holes, against 0.92. Without silica, both were about twice as far off as predicting no change. Against internal photoemission, the conduction edges of insulators other than silica lay 0.5 eV too low on silicon, on average, and 0.5 eV too high on germanium. Barriers for holes were 0.7 eV too high on average, and Al₂O₃'s and HfO₂'s on silicon 0.9 to 2.3 eV too high. Nine of the alloy channels weren't compared, SiGe among them. The channel's gap, which the barrier for electrons subtracts, is unchecked, as are the density, the permittivity and the bonds.", "properties": {}}, "caveats": ["By our own rule, a cell is partly crystallised if its cations' strongest Bragg peak is over half a perfect crystal's. Glassy ones have 0.15 to 0.4 of it, and some lie between.", "The hybrid's gaps of these glasses can miss those of real films by about 2 eV either way. Silica's is 9.9 eV against a measured 8.9 (Afanas'ev and Stesmans, 2000)."], "quench_ps": 13.8, "partly_crystallised": false, "density_g_cm3": 7.421, "optical_permittivity_zz": 4.4, "gap_ev": {"r2scan": 3.721, "hse06": 4.944, "dielectric_dependent_pbe0": 5.491, "dielectric_dependent_pbe0_with_vibrations": 5.342}, "cations": {"Hf": {"anions_around": 6.478, "median_bond_angstrom": 2.122}, "Ti": {"anions_around": 5.1, "median_bond_angstrom": 1.894}}, "largest_force_left_ev_angstrom": 0.04, "structure_from_learned_potential": {"lattice_angstrom": [[10.967, 0.0, 0.0], [0.0, 10.967, 0.0], [0.0, 0.0, 10.967]], "sites_fractional": [["O", 0.8559, 0.0082, 0.0593], ["Hf", 0.9862, 0.5866, 0.3982], ["Hf", 0.3586, 0.7362, 0.9843], ["O", 0.402, 0.563, 0.9039], ["O", 0.784, 0.6889, 0.1145], ["O", 0.8531, 0.8974, 0.2877], ["O", 0.9309, 0.6948, 0.7232], ["Hf", 0.7876, 0.5875, 0.678], ["O", 0.5186, 0.9977, 0.4181], ["O", 0.8929, 0.1906, 0.6849], ["Hf", 0.9454, 0.8046, 0.1615], ["O", 0.7231, 0.9112, 0.8541], ["O", 0.0406, 0.6707, 0.2427], ["O", 0.5613, 0.9748, 0.6651], ["O", 0.2303, 0.3452, 0.9829], ["Hf", 0.7979, 0.4897, 0.0539], ["O", 0.5975, 0.0644, 0.0473], ["O", 0.3191, 0.4409, 0.63], ["Hf", 0.2606, 0.5947, 0.2382], ["O", 0.421, 0.8159, 0.7962], ["O", 0.491, 0.4566, 0.432], ["Hf", 0.5716, 0.0552, 0.223], ["O", 0.6072, 0.5276, 0.0492], ["O", 0.7965, 0.1822, 0.9076], ["Ti", 0.8252, 0.3254, 0.2924], ["O", 0.629, 0.5027, 0.6149], ["O", 0.1627, 0.4265, 0.1919], ["O", 0.8999, 0.4708, 0.2702], ["Ti", 0.5694, 0.5176, 0.8843], ["O", 0.2085, 0.7559, 0.8481], ["Hf", 0.2248, 0.0049, 0.1488], ["Ti", 0.7719, 0.286, 0.7699], ["O", 0.8916, 0.2459, 0.4383], ["O", 0.1096, 0.0969, 0.0444], ["O", 0.3019, 0.2481, 0.7879], ["O", 0.5492, 0.7585, 0.9839], ["O", 0.2108, 0.627, 0.0631], ["Hf", 0.0961, 0.4702, 0.0268], ["O", 0.7064, 0.1264, 0.316], ["O", 0.0041, 0.8201, 0.9935], ["O", 0.4959, 0.3959, 0.79], ["Ti", 0.7312, 0.0336, 0.9603], ["Hf", 0.0375, 0.6977, 0.8694], ["O", 0.4826, 0.1985, 0.5241], ["O", 0.4735, 0.2283, 0.2454], ["Hf", 0.6282, 0.5857, 0.447], ["Hf", 0.5623, 0.4041, 0.2529], ["O", 0.8572, 0.4143, 0.6861], ["Hf", 0.6033, 0.8202, 0.7664], ["Ti", 0.2021, 0.4058, 0.5096], ["O", 0.7332, 0.427, 0.8853], ["Hf", 0.3013, 0.4289, 0.818], ["O", 0.3902, 0.4561, 0.1998], ["O", 0.2976, 0.8944, 0.0301], ["Ti", 0.6102, 0.0679, 0.5482], ["O", 0.5246, 0.7302, 0.4614], ["O", 0.0269, 0.4565, 0.525], ["O", 0.7245, 0.7715, 0.6304], ["O", 0.2715, 0.7646, 0.3462], ["O", 0.4173, 0.7031, 0.1766], ["Ti", 0.2703, 0.8673, 0.7424], ["Hf", 0.2976, 0.2951, 0.16], ["O", 0.7692, 0.0024, 0.5224], ["Ti", 0.6147, 0.7099, 0.1296], ["O", 0.252, 0.0151, 0.4751], ["Hf", 0.0572, 0.0965, 0.6987], ["O", 0.6197, 0.5871, 0.2646], ["Hf", 0.446, 0.8244, 0.3324], ["Hf", 0.9488, 0.1719, 0.0352], ["O", 0.97, 0.9409, 0.7292], ["Hf", 0.5036, 0.3659, 0.5987], ["Hf", 0.8875, 0.8626, 0.5936], ["Hf", 0.8729, 0.0575, 0.3612], ["O", 0.1393, 0.5196, 0.8465], ["O", 0.9987, 0.7575, 0.4809], ["O", 0.1844, 0.5428, 0.4045], ["O", 0.9211, 0.184, 0.2199], ["Hf", 0.1436, 0.8743, 0.4337], ["O", 0.7186, 0.3476, 0.1547], ["O", 0.3867, 0.9932, 0.2499], ["Ti", 0.951, 0.3127, 0.5743], ["O", 0.002, 0.9965, 0.4953], ["O", 0.2147, 0.0245, 0.7839], ["O", 0.9491, 0.58, 0.9821], ["O", 0.6952, 0.3813, 0.3832], ["Hf", 0.3572, 0.1309, 0.3971], ["O", 0.6529, 0.2426, 0.6686], ["O", 0.2134, 0.8198, 0.6026], ["O", 0.815, 0.5963, 0.4898], ["O", 0.0586, 0.1912, 0.8549], ["O", 0.2864, 0.3073, 0.4204], ["O", 0.654, 0.6393, 0.8048], ["O", 0.3318, 0.1498, 0.0397], ["Ti", 0.2288, 0.1622, 0.9046], ["O", 0.1077, 0.2529, 0.5921], ["O", 0.0949, 0.9174, 0.2487], ["O", 0.5958, 0.8586, 0.2187], ["O", 0.2263, 0.1623, 0.2592], ["O", 0.9445, 0.3589, 0.0373]]}, "structure_after_r2scan": {"lattice_angstrom": [[10.927, 0.107, 0.171], [0.107, 10.82, -0.21], [0.171, -0.21, 10.682]], "sites_fractional": [["O", 0.8583, 0.9918, 0.0605], ["Hf", 0.9781, 0.5827, 0.3862], ["Hf", 0.3594, 0.7306, 0.9714], ["O", 0.4154, 0.5479, 0.9164], ["O", 0.7828, 0.6943, 0.1108], ["O", 0.8264, 0.8898, 0.2972], ["O", 0.9245, 0.7031, 0.7269], ["Hf", 0.8007, 0.5813, 0.6671], ["O", 0.5127, 0.0111, 0.421], ["O", 0.9153, 0.1862, 0.6829], ["Hf", 0.9305, 0.8102, 0.1589], ["O", 0.7513, 0.909, 0.8168], ["O", 0.0342, 0.681, 0.2404], ["O", 0.5512, 0.9723, 0.6842], ["O", 0.2388, 0.3394, 0.9888], ["Hf", 0.8048, 0.487, 0.0715], ["O", 0.602, 0.0546, 0.0424], ["O", 0.328, 0.4425, 0.6273], ["Hf", 0.2561, 0.6063, 0.2315], ["O", 0.4254, 0.7822, 0.782], ["O", 0.4851, 0.4952, 0.4329], ["Hf", 0.5671, 0.0716, 0.2258], ["O", 0.6123, 0.5328, 0.0578], ["O", 0.8051, 0.1622, 0.9035], ["Ti", 0.7996, 0.309, 0.2988], ["O", 0.6323, 0.5192, 0.6128], ["O", 0.1517, 0.4383, 0.1988], ["O", 0.8802, 0.4662, 0.2575], ["Ti", 0.5862, 0.5035, 0.883], ["O", 0.2132, 0.7545, 0.8407], ["Hf", 0.2131, 0.0015, 0.1611], ["Ti", 0.7802, 0.2705, 0.7664], ["O", 0.8921, 0.2469, 0.4389], ["O", 0.1104, 0.0792, 0.038], ["O", 0.3248, 0.2335, 0.7898], ["O", 0.5563, 0.7719, 0.9735], ["O", 0.2095, 0.6273, 0.0542], ["Hf", 0.0979, 0.4636, 0.0217], ["O", 0.7129, 0.1312, 0.3089], ["O", 0.0143, 0.8161, 0.9939], ["O", 0.5095, 0.3919, 0.7727], ["Ti", 0.7398, 0.0167, 0.9546], ["Hf", 0.043, 0.6909, 0.865], ["O", 0.465, 0.2034, 0.5407], ["O", 0.4691, 0.238, 0.2497], ["Hf", 0.6188, 0.6302, 0.4642], ["Hf", 0.5529, 0.4286, 0.2569], ["O", 0.8593, 0.407, 0.6893], ["Hf", 0.6064, 0.8093, 0.7732], ["Ti", 0.2082, 0.4271, 0.5072], ["O", 0.7301, 0.4, 0.8959], ["Hf", 0.3179, 0.4163, 0.8177], ["O", 0.3837, 0.4616, 0.1959], ["O", 0.3024, 0.8861, 0.0444], ["Ti", 0.6008, 0.069, 0.5671], ["O", 0.4921, 0.76, 0.4734], ["O", 0.0273, 0.4641, 0.5223], ["O", 0.7091, 0.7566, 0.6155], ["O", 0.2546, 0.7955, 0.3148], ["O", 0.4238, 0.6998, 0.1733], ["Ti", 0.2821, 0.8511, 0.7242], ["Hf", 0.29, 0.2959, 0.1795], ["O", 0.7592, 0.0048, 0.5323], ["Ti", 0.6118, 0.7153, 0.1249], ["O", 0.227, 0.026, 0.5088], ["Hf", 0.0894, 0.0886, 0.6789], ["O", 0.63, 0.6036, 0.2783], ["Hf", 0.437, 0.8386, 0.3249], ["Hf", 0.9533, 0.1626, 0.0279], ["O", 0.9986, 0.9411, 0.7321], ["Hf", 0.5203, 0.3758, 0.5761], ["Hf", 0.8763, 0.8762, 0.6179], ["Hf", 0.881, 0.0494, 0.3558], ["O", 0.1497, 0.5107, 0.8393], ["O", 0.9823, 0.7618, 0.4875], ["O", 0.1862, 0.5671, 0.4087], ["O", 0.9176, 0.1816, 0.2138], ["Hf", 0.1259, 0.8692, 0.4411], ["O", 0.7063, 0.3444, 0.1586], ["O", 0.3766, 0.0073, 0.2618], ["Ti", 0.9658, 0.3104, 0.5718], ["O", 0.9916, 0.0018, 0.5062], ["O", 0.2379, 0.0112, 0.7768], ["O", 0.9491, 0.5736, 0.9779], ["O", 0.6654, 0.358, 0.4], ["Hf", 0.3397, 0.135, 0.4174], ["O", 0.6649, 0.2292, 0.6581], ["O", 0.2177, 0.7971, 0.585], ["O", 0.8135, 0.5901, 0.4766], ["O", 0.0809, 0.1874, 0.8475], ["O", 0.2914, 0.3285, 0.4001], ["O", 0.6768, 0.6294, 0.8156], ["O", 0.3257, 0.1418, 0.0572], ["Ti", 0.2413, 0.1526, 0.9061], ["O", 0.1272, 0.2621, 0.5822], ["O", 0.0572, 0.9432, 0.2636], ["O", 0.5888, 0.8674, 0.2155], ["O", 0.2078, 0.1624, 0.2771], ["O", 0.9489, 0.3501, 0.0303]]}, "run_times": ["r²SCAN and HSE06 on the channel's crystal in our DFT code (8 atoms): 44 s on 16 vCPUs (Intel Xeon).", "melt, quench and vibrations of the glass with PET-MAD, 6 runs (99 atoms): 1,071 to 1,687 s each on 4 vCPUs (AMD EPYC, Intel Xeon).", "r²SCAN relaxation of the glass in our DFT code, 6 runs (99 atoms): 210 to 593 s each on 16 vCPUs (AMD EPYC).", "levels of the glass in our DFT code, once with HSE06 and twice with dielectric-dependent PBE0, 6 runs (99 atoms): 359 to 707 s each on 16 vCPUs (AMD EPYC, Intel Xeon).", "melt and quench of the insulator on the channel with PET-MAD, 10 runs (224 atoms): 594 to 1,054 s each on 16 vCPUs (AMD EPYC, Intel Xeon).", "r²SCAN relaxation of the stack in our DFT code, 10 runs (224 atoms): 370 to 899 s each on 16 vCPUs (AMD EPYC, Intel Xeon)."]}